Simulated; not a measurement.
{"formula": "Zn2Ga6Al3", "space_group": "R-3m", "property": "relaxed structure and formation energy", "method": {"name": "r²SCAN", "program": "dft", "known_error": "On alloys and other crystals with few anions or none in our tests, it missed measured formation enthalpies by 0.05 eV per atom and volumes by 1.5% on average. Its competing phases and elements may have used any of our builds. Put on one zero, their energies agreed within 0.13 meV per atom in nine of ten, but about one magnetic run in fifty ended in another state."}, "notes": ["DFT took every step of the relaxation. No distortion of lower symmetry was looked for, except any that an order of spins or orbitals brings, so the crystal may be unstable against one.", "The hull is built from a list of measured and predicted phases of these elements, in the same method. Most of those were relaxed by a learned potential and then loosely by DFT, which in a few left the potential's cell as it was.", "The states at the Fermi level are averaged over about 0.1 eV.", "A label such as Ga1 counts that element's sites, in the structure's order.", "The formation energy is relative to hcp Zn, α-Ga and fcc Al.", "Our list of phases has no other structure of this formula, so none was compared."], "values": {"formation_energy_eV_per_atom": 0.103, "energy_above_hull_meV_per_atom": 103, "cohesive_energy_eV_per_atom": 2.69, "band_gap_eV": 0.0, "states_at_fermi_level_per_eV_per_atom": 0.32, "unenhanced_sommerfeld_coefficient_mJ_per_K2_per_mol_of_atoms": 0.76, "density_g_per_cm3": 5.7, "volume_Å3_per_atom": 16.68, "magnetic_order": "none", "dimensions_of_bonding": 3, "is_polar": false, "nearest_neighbours_Å": {"Zn–Ga": 2.69, "Ga–Al": 2.75}, "neighbours": {"Zn": "6 Ga at 2.69 Å and 6 Zn at 3.03 Å [cuboctahedron]", "Ga1": "3 Zn at 2.69 Å, 3 Al at 2.75 Å and 6 Ga at 3.03 Å [cuboctahedron]", "Ga2": "3 Zn at 2.69 Å and 9 Ga (3 at 2.73 and 6 at 3.03 Å) [cuboctahedron]", "Ga3": "6 Al (3 at 2.76 and 3 at 2.77 Å) and 6 Ga at 3.03 Å [cuboctahedron]", "Al1": "6 Ga at 2.77 Å and 6 Al at 3.03 Å [cuboctahedron]", "Al2": "6 Ga (3 at 2.75 and 3 at 2.76 Å) and 6 Al at 3.03 Å [cuboctahedron]"}, "lowest_mixture_of_other_formulas": [{"formula": "Ga", "share_of_atoms": 0.545}, {"formula": "Al", "share_of_atoms": 0.273}, {"formula": "Zn", "share_of_atoms": 0.182}], "energy_above_that_mixture_meV_per_atom": 103}, "structure": {"cell": {"a": 3.032, "c": 69.139}, "sites": [["Zn", "6c", 0, 0, 0.4553], ["Ga", "6c", 0, 0, 0.0924], ["Ga", "6c", 0, 0, 0.1819], ["Ga", "6c", 0, 0, 0.3643], ["Al", "3a", 0, 0, 0], ["Al", "6c", 0, 0, 0.2716]], "relaxed_in": "r²SCAN", "before_relaxation": {"source": "a calculated one from the Alexandria database", "space_group": "R-3m", "cell": {"a": 3.203, "c": 66.07}, "sites": [["Zn", "6c", 0, 0, 0.4543], ["Ga", "6c", 0, 0, 0.0913], ["Ga", "6c", 0, 0, 0.1824], ["Ga", "6c", 0, 0, 0.3638], ["Al", "3a", 0, 0, 0], ["Al", "6c", 0, 0, 0.2724]]}}, "notes_on_the_results": {"notes": ["No moments survive from a start with parallel spins."]}, "run_times": {"relaxation_and_ground_state": ["The learned potential PET-MAD, first guess at the structure, which DFT may not use (11 atoms): 17 s on 4 vCPUs (AMD EPYC).", "r²SCAN single point, 11 runs (11 atoms): from 8 s (196 k-points, light settings) to 16 s (512 k-points) on 4 vCPUs (AMD EPYC), summing to 2.1 min.", "r²SCAN single point, 3 runs (22 atoms, spin-polarised, light settings): from 9 s to 13 s (both of those: 98 k-points) on 16 vCPUs (AMD EPYC), summing to 34 s.", "r²SCAN relaxation, 4 runs (11 atoms): from 5 s (256 k-points, 2 steps) to 18 s (256 k-points, 14 steps) on 16 vCPUs (AMD EPYC), summing to 43 s.", "r²SCAN relaxation (11 atoms, 100 k-points, 6 steps): 15 s on 4 vCPUs (AMD EPYC).", "r²SCAN single point with band energies (11 atoms, 361 k-points, bands at 138 k-points): 10 s on 16 vCPUs (AMD EPYC).", "Together these used 34 vCPU-minutes."]}}